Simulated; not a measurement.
{"formula": "Nb3Ir2Pt", "space_group": "P4/mmm", "property": "plasma frequency and Fermi velocity", "method": {"name": "r²SCAN", "program": "The DFT code and BoltzTraP2 26.3.1", "known_error": "In our tests on 28 metals, its plasma frequencies missed the measured ones by 13% in the median and were mostly too high, most of all in the magnets Fe and FeSn, at 1.7 and 2.6 times the measured."}, "notes": ["BoltzTraP2 interpolated the bands from 507 irreducible k-points. The sums over the Fermi surface are at 300 K, without spin–orbit coupling. The plasma frequency is Drude's, unscreened. All electrons are taken to have one mean free path λ, which isn't calculated. Correlations that make electrons heavier are left out."], "values": {"plasma_frequency_eV": 6.77, "rms_fermi_velocity_1e5_m_per_s": 5.92, "resistivity_times_mean_free_path_1e-16_ohm_m2": 6.8, "lowest_plasma_frequency_eV": 6.01, "highest_plasma_frequency_eV": 7.12, "resistivity_times_mean_free_path_along_best_axis_1e-16_ohm_m2": 6.1, "resistivity_times_mean_free_path_along_worst_axis_1e-16_ohm_m2": 8.82}, "structure": {"cell": {"a": 2.841, "c": 11.862}, "sites": [["Nb", "1a", 0, 0, 0], ["Nb", "2g", 0, 0, 0.3268], ["Ir", "2h", 0.5, 0.5, 0.1659], ["Pt", "1d", 0.5, 0.5, 0.5]], "relaxed_in": "r²SCAN", "starting_structure": "a calculated one from the Alexandria database"}, "ground_state": {"method": "r²SCAN", "program": "dft", "energy_above_hull_meV_per_atom": 0, "magnetic_order": "none"}, "notes_on_the_results": {"notes": ["The plasma frequency is 7.12 eV in the ab plane and 6.01 along c, with a root mean square of 6.77. On their own k-mesh, these sums have 0.80 states per eV and atom at the Fermi level.", "The resistivity times λ is 6.10 × 10⁻¹⁶ Ω m² in the ab plane and 8.82 along c, with a harmonic mean of 6.80."]}, "run_times": {"this_property": ["r²SCAN single point with band energies, 4 runs (6 atoms, 484 k-points): from 12 s (bands at 90 k-points) to 29 s (bands at 320 k-points) on 4 vCPUs (AMD EPYC), summing to 79 s.", "r²SCAN single point with band energies (6 atoms, 484 k-points, bands at 507 k-points): 8 s on 16 vCPUs (AMD EPYC).", "BoltzTraP2, band interpolation and Boltzmann transport, 3 runs (6 atoms, 9 bands): from 13 s (90 irreducible k-points) to 15 s (507 irreducible k-points) on 4 vCPUs (AMD EPYC), summing to 43 s.", "Together these used 10 vCPU-minutes."]}}